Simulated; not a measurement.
{"series": "Capture at the levels of F_O–H_i in Hf₀.₅Zr₀.₅O₂ in hafnia's polar orthorhombic form, with Hf and Zr in alternate (001) planes", "what_changes": "the charge", "about": "These values are gathered from the members' own records, and the series may have further members that aren't given here. A pair of members is compared in the methods that have both. The methods disagree on it if two put it in opposite orders, each by more than any stated margin, and it's otherwise too close to tell if one is within that margin. Signs are counted likewise. A percentage is null where the mean size is within the margin. Agreement between methods doesn't show that they're right.", "quantities": [{"quantity": "the level above the valence band, in eV", "methods_and_checks": ["DFT, in supercells of 120 to 224 sites, with the screened hybrid HSE06, r²SCAN with 1/ε∞ of exact exchange (DD-r²SCAN), the middle-range hybrid HISS and plain r²SCAN. Each has its own band edges and its own curves, along the line between the two charges' minima. A small v is a vacancy. HSE06's levels passed their lab check, missing 55 measured ones, mostly in Si, Ge and GaN, by 0.13 eV on average (10% of the gap), while HISS's and r²SCAN's failed it. HSE06's differences within a host missed by 0.14 eV, nearly their own mean size, its only three in oxides were about 0.4 eV too shallow, and no gate oxide or silicon nitride was checked."], "members": [{"member": "(+2/+1)", "note": "It lies on site 1 of O's 4 kinds (1 Hf and 2 Zr at a mean 2.11 Å in the crystal). +1 is never the stable charge. Its own record has further notes.", "HSE06": 5.1, "DD-r²SCAN": 5.54, "HISS": 5.81, "r²SCAN": 4.3}, {"member": "(0/-1)", "note": "It lies on site 1 of O's 4 kinds (1 Hf and 2 Zr at a mean 2.11 Å in the crystal). -1 is never the stable charge.", "HSE06": 5.19, "DD-r²SCAN": 5.54, "HISS": 5.8, "r²SCAN": 4.33}, {"member": "(-1/-2)", "note": "It lies on site 1 of O's 4 kinds (1 Hf and 2 Zr at a mean 2.11 Å in the crystal). -1 is never the stable charge. Its own record has further notes.", "HSE06": 4.95, "DD-r²SCAN": 5.43, "HISS": 5.83, "r²SCAN": 4.18}], "agreement": {"margin": 0.03, "all methods": {"on_each_member's_sign": {"agree": 3, "disagree": 0}, "on_each_pair's_order": {"agree": 0, "disagree": 0, "too_close_to_tell": 3}}, "DD-r²SCAN against HSE06": {"on_each_member's_sign": {"agree": 3, "disagree": 0}, "on_each_pair's_order": {"disagree": 0}, "mean_difference": 0.423, "mean_absolute_difference_as_percent_of_the_mean_size": 8.3, "mean_absolute_difference_in_changes_between_members_as_percent_of_their_mean_size": 54.2}, "HISS against HSE06": {"on_each_member's_sign": {"agree": 3, "disagree": 0}, "on_each_pair's_order": {"agree": 0, "disagree": 0, "too_close_to_tell": 3}, "mean_difference": 0.733, "mean_absolute_difference_as_percent_of_the_mean_size": 14.4, "mean_absolute_difference_in_changes_between_members_as_percent_of_their_mean_size": 112.5}, "r²SCAN against HSE06": {"on_each_member's_sign": {"agree": 3, "disagree": 0}, "on_each_pair's_order": {"disagree": 0}, "mean_difference": -0.81, "mean_absolute_difference_as_percent_of_the_mean_size": 15.9, "mean_absolute_difference_in_changes_between_members_as_percent_of_their_mean_size": 37.5}}}, {"quantity": "the mean of the two charges' relaxation energies, in eV", "methods_and_checks": ["DFT, in supercells of 120 to 224 sites, with the screened hybrid HSE06, r²SCAN with 1/ε∞ of exact exchange (DD-r²SCAN), the middle-range hybrid HISS and plain r²SCAN. Each has its own band edges and its own curves, along the line between the two charges' minima. A small v is a vacancy. These missed their lab check: 20 in HSE06, mostly in GaN, were too large by 0.17 eV on average (53% of their mean), as an offset and not a factor, though changes within a host were good to 28%."], "members": [{"member": "(+2/+1)", "note": "It lies on site 1 of O's 4 kinds (1 Hf and 2 Zr at a mean 2.11 Å in the crystal). +1 is never the stable charge. Its own record has further notes. HSE06's, DD-r²SCAN's, HISS's and r²SCAN's rest on an extended curve.", "HSE06": 0.94, "DD-r²SCAN": 0.99, "HISS": 0.98}, {"member": "(0/-1)", "note": "It lies on site 1 of O's 4 kinds (1 Hf and 2 Zr at a mean 2.11 Å in the crystal). -1 is never the stable charge. HSE06's, DD-r²SCAN's, HISS's and r²SCAN's rest on an extended curve.", "HSE06": 0.89, "DD-r²SCAN": 0.91, "HISS": 0.99, "r²SCAN": 0.84}, {"member": "(-1/-2)", "note": "It lies on site 1 of O's 4 kinds (1 Hf and 2 Zr at a mean 2.11 Å in the crystal). -1 is never the stable charge. Its own record has further notes. HSE06's, DD-r²SCAN's, HISS's and r²SCAN's rest on an extended curve.", "HISS": 1.9}]}, {"quantity": "the classical barrier to capturing an electron, in eV, where the level is in the gap and the curves give one under 2.5", "methods_and_checks": ["DFT, in supercells of 120 to 224 sites, with the screened hybrid HSE06, r²SCAN with 1/ε∞ of exact exchange (DD-r²SCAN), the middle-range hybrid HISS and plain r²SCAN. Each has its own band edges and its own curves, along the line between the two charges' minima. A small v is a vacancy. These missed their lab check: half of 16 in HSE06 were 0.12 to 2.3 eV where the measured activation energy is under 0.09, so a high one doesn't show that the real capture is slow."], "members": [{"member": "(+2/+1)", "note": "It lies on site 1 of O's 4 kinds (1 Hf and 2 Zr at a mean 2.11 Å in the crystal). +1 is never the stable charge. Its own record has further notes. HSE06's, DD-r²SCAN's, HISS's and r²SCAN's rest on an extended curve.", "HSE06": 0.03, "DD-r²SCAN": 0.0, "HISS": 0.01, "r²SCAN": 0.04}, {"member": "(0/-1)", "note": "It lies on site 1 of O's 4 kinds (1 Hf and 2 Zr at a mean 2.11 Å in the crystal). -1 is never the stable charge. HSE06's, DD-r²SCAN's, HISS's and r²SCAN's rest on an extended curve.", "HSE06": 0.06, "DD-r²SCAN": 0.0, "HISS": 0.02}, {"member": "(-1/-2)", "note": "It lies on site 1 of O's 4 kinds (1 Hf and 2 Zr at a mean 2.11 Å in the crystal). -1 is never the stable charge. Its own record has further notes."}]}]}